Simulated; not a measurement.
{"formula": "La2Ni4CuGa3", "space_group": "P-4m2", "property": "electric field gradients and quadrupole couplings", "method": {"name": "r²SCAN", "program": "our DFT code", "known_error": "In our tests on 74 crystals, 83 quadrupole couplings of various elements lay typically 10% from the measured ones, and within 25% four times in five, though small ones can be far off."}, "notes": ["The gradients are for atoms at rest. Vzz is the tensor's principal value of largest size. A coupling is the size of eQVzz/h, for the isotope's tabulated quadrupole moment Q (Stone, IAEA, INDC(NDS)-0833, 2021). A site's number counts its element's sites in the structure's order."], "caution": "Some of these results are doubtful; see the notes after them.", "structure": {"cell": {"a": 4.17, "c": 9.808}, "sites": [["La", "2g", 0, 0.5, 0.2501], ["Ni", "1a", 0, 0, 0], ["Ni", "1b", 0.5, 0.5, 0], ["Ni", "2g", 0, 0.5, 0.6308], ["Cu", "1c", 0.5, 0.5, 0.5], ["Ga", "1d", 0, 0, 0.5], ["Ga", "2g", 0, 0.5, 0.8807]], "relaxed_in": "r²SCAN", "starting_structure": "a calculated one from the Alexandria database"}, "values": {"sites": {"La": {"Vzz_1e21_V_per_m2": -2.03, "asymmetry": 0.13, "isotope": "139La", "quadrupole_coupling_size_MHz": 10.1, "highest_NQR_line_MHz": 2.16}, "Ni1": {"Vzz_1e21_V_per_m2": 1.58, "asymmetry": 0.0, "isotope": "61Ni", "quadrupole_coupling_size_MHz": 6.21, "highest_NQR_line_MHz": 3.1}, "Ni2": {"Vzz_1e21_V_per_m2": 1.1, "asymmetry": 0.0, "isotope": "61Ni", "quadrupole_coupling_size_MHz": 4.32, "highest_NQR_line_MHz": 2.16}, "Ni3": {"Vzz_1e21_V_per_m2": -1.92, "asymmetry": 0.11, "isotope": "61Ni", "quadrupole_coupling_size_MHz": 7.52, "highest_NQR_line_MHz": 3.77}, "Cu": {"Vzz_1e21_V_per_m2": 1.46, "asymmetry": 0.0, "Vzz_axis": "along c", "isotope": "63Cu", "quadrupole_coupling_size_MHz": 7.75, "highest_NQR_line_MHz": 3.87}, "Ga1": {"Vzz_1e21_V_per_m2": -3.28, "asymmetry": 0.0, "isotope": "69Ga", "quadrupole_coupling_size_MHz": 13.5, "highest_NQR_line_MHz": 6.77}, "Ga2": {"Vzz_1e21_V_per_m2": -1.12, "asymmetry": 0.18, "isotope": "69Ga", "quadrupole_coupling_size_MHz": 4.61, "highest_NQR_line_MHz": 2.32}}}, "ground_state": {"method": "r²SCAN", "program": "our DFT code", "energy_above_hull_meV_per_atom": 40, "magnetic_order": "none"}, "notes_on_the_results": {"notes": ["By Löwdin's projections, Cu's d orbitals hold 9.72 electrons, and dxy + dx²−y² − (dxz + dyz)/2 − dz² is −0.01, with z along the axis of Vzz. These counts move charge from anions to cations, so they compare only between sites with like neighbours, and to about 0.03 electron. A positive imbalance makes Vzz more positive, but uneven p orbitals, which aren't counted, often outweigh it.", "The gradient at Ni1, Ni2 and Ni3 is less sure than the known error says. In our repeats of gradients over 0.3 × 10²¹ V/m² that passed our other checks, our DFT code's and VASP's sizes differed by over a quarter at 17 of 48 sites of Ni and 12 of 44 of Ir, against 4% of all others.", "At La, Ni1, Ni2, Ni3, Ga1 and Ga2, a coarser mesh of k-points may change the gradient by up to a quarter, or by 0.04 × 10²¹ V/m² where it is small."]}, "run_times": {"this_property": ["Our DFT code, r²SCAN single point with electric field gradients, 2 runs (10 atoms): 27 s (1,152 k-points) and 40 s (2,352 k-points) on 16 vCPUs (AMD EPYC).", "Our DFT code, r²SCAN single point (10 atoms, 576 k-points): 78 s on 4 vCPUs (AMD EPYC).", "Together these used 23 vCPU-minutes."]}}